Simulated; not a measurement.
{"formula": "V4O5F7", "space_group": "P1", "property": "magnetic ordering temperature, exchange couplings and magnons", "method": {"name": "r²SCAN+U (U = 1 eV on V) fit to collinear orders' energies, with a classical Monte Carlo", "program": "The DFT code and UppASD 6.0.2", "known_error": "On oxides and fluorides with a U it was mostly too low, and came within a quarter of the measured ordering temperature for 7 of 9 in our first test but only 1 of 11 in a second, where it gave 0.1 to 2 times the measured one, and it was far too high for a ferromagnetic iodide."}, "notes": ["These values belong to the calculated collinear order, which may well not be the real one, and another order would have others.", "The couplings are from the energies of collinear orders, with the relaxed crystal held. 24 runs were made, in cells of up to 32 atoms. The k-meshes have 30 to 60 points.", "The model leaves out anisotropy, which can hold a collinear order against a small gain.", "The Curie–Weiss temperature is much rougher than an ordering temperature, and can have the wrong sign where couplings compete.", "A coupling's neighbours are the number of such pairs that an atom of its first site has, on average.", "With the same couplings, quantum spins S would have mean-field and Curie–Weiss temperatures (S + 1)/S times as large as these classical ones.", "With a U the couplings and magnons may still be too strong. Classical spins order too low, which can hide that in the temperature.", "An element's sites are numbered as they come in the structure.", "The remaining notes are on the crystal's structure and ground state.", "In our tests on five chlorides and bromides, the gap in r²SCAN with a U was up to 1.5 eV too narrow. We have tested no fluoride, whose gap may be several eV too narrow.", "r²SCAN+U can choose the wrong magnetic order, or give one to a crystal that really has none.", "A U can give moments to a compound with one d electron that really has none, as it does the metal SrVO₃, and VO₂, whose ions really pair."], "caution": "Some of these results are doubtful; see the notes after them.", "values": {"neel_temperature_K": null, "mean_field_temperature_K": null, "curie_weiss_temperature_K": -20, "model_keeps_the_order": false, "magnon_bandwidth_meV": null, "mean_spins_with_what_they_induce_μB": {"V2": 1.0, "V3": 1.0, "V4": 1.0}, "chief_couplings": [{"pair": "V2–V4", "distance_Å": 3.64, "neighbours": 1, "spins": "parallel", "J_meV": -0.72}, {"pair": "V2–V4", "distance_Å": 3.7, "neighbours": 1, "spins": "parallel", "J_meV": -1.87}, {"pair": "V2–V4", "distance_Å": 3.7, "neighbours": 1, "spins": "opposed", "J_meV": -1.25}, {"pair": "V2–V4", "distance_Å": 3.74, "neighbours": 1, "spins": "opposed", "J_meV": -2.01}, {"pair": "V3–V4", "distance_Å": 3.68, "neighbours": 1, "spins": "parallel", "J_meV": 0.35}, {"pair": "V3–V4", "distance_Å": 3.72, "neighbours": 1, "spins": "parallel", "J_meV": 0.29}, {"pair": "V2–V3", "distance_Å": 4.61, "neighbours": 1, "spins": "parallel", "J_meV": 0.11}, {"pair": "V2–V3", "distance_Å": 4.8, "neighbours": 1, "spins": "opposed", "J_meV": -0.06}, {"pair": "V2–V3", "distance_Å": 4.88, "neighbours": 1, "spins": "opposed", "J_meV": 0.09}, {"pair": "V2–V3", "distance_Å": 4.99, "neighbours": 1, "spins": "parallel", "J_meV": 0.12}, {"pair": "V2–V2", "distance_Å": 5.07, "neighbours": 2, "spins": "opposed", "J_meV": 0.11}, {"pair": "V3–V3", "distance_Å": 5.07, "neighbours": 2, "spins": "opposed", "J_meV": -0.81}, {"pair": "V3–V3", "distance_Å": 5.25, "neighbours": 2, "spins": "opposed", "J_meV": -2.07}]}, "structure": {"cell": {"a": 5.074, "b": 5.25, "c": 7.391, "alpha": 92.66, "beta": 89.9, "gamma": 90.77}, "sites": [["V", "1a", 0, 0, 0], ["V", "1a", 0.0219, 0.9692, 0.4971], ["V", "1a", 0.4785, 0.4702, 0.9218], ["V", "1a", 0.5227, 0.4709, 0.4191], ["O", "1a", 0.0878, 0.9631, 0.7088], ["O", "1a", 0.1995, 0.2571, 0.0028], ["O", "1a", 0.4209, 0.4659, 0.7077], ["O", "1a", 0.5906, 0.4742, 0.2068], ["O", "1a", 0.9189, 0.9763, 0.2095], ["F", "1a", 0.1939, 0.6579, 0.4117], ["F", "1a", 0.2904, 0.7705, 0.0051], ["F", "1a", 0.3239, 0.1543, 0.4112], ["F", "1a", 0.6905, 0.7844, 0.5041], ["F", "1a", 0.7003, 0.1644, 0.9136], ["F", "1a", 0.7983, 0.6826, 0.9183], ["F", "1a", 0.8222, 0.2843, 0.504]], "relaxed_in": "r²SCAN+U (U = 1 eV on V)", "starting_structure": "a calculated one from the Materials Project"}, "ground_state": {"method": "r²SCAN+U", "program": "dft", "energy_above_hull_meV_per_atom": 25, "magnetic_order": "antiferromagnetic", "kind_of_order_is_decided_in_this_method": false}, "notes_on_the_results": {"notes": ["They are fitted to E = −Σ J e·e over pairs of unit vectors, so a positive J favours parallel spins. There are 16 couplings, out to 5.3 Å, which take in those of longer bonds. Of the couplings, 3 are too small to tell from none, and taken as none. The fit misses the energies by 0.03 meV per spin, where those energies span 4.6 meV per spin.", "All of one atom's couplings add up to: V2 +0.66, V3 +6.62, V4 +1.31 meV. In such a sum each counts as positive where it favours this order. In the model, parallel spins lie 4.0 meV per spin above this order, with the structure held.", "Cooled in UppASD, the model ends in a spiral or canted state, 1.5 meV per spin below this order. That gain is 51.8% of the cooled state's energy. In that state the V2–V4 pairs at 3.64 Å that are parallel in this order have a mean cosine of −0.99, and the V2–V4 pairs at 3.70 Å that are parallel in this order have a mean cosine of −0.99.", "In a classical Monte Carlo (UppASD) the cooled state orders at 9.4 K, against 23 K in mean field. Since that state isn't the collinear order that was calculated, neither of its temperatures is given as a value. In one direction its order has next to no stiffness, since its layers or chains are hardly coupled or since couplings cancel, and a lone layer or chain of such spins never quite orders. So the Monte Carlo's figure is only an estimate: the temperature at which the order spreads across the finite sample that was simulated, or across one of its layers. Whether and where the real crystal orders would depend on its anisotropy and on quantum fluctuations, which are left out.", "The remaining notes are on the crystal's structure and ground state.", "Another structure of this formula, one from the Materials Project in space group P1 too but with its atoms arranged differently, lies 20 meV per atom below the crystal.", "The magnetic order is undecided, since the lowest states are too close to rank with confidence."]}, "run_times": {"this_property": ["r²SCAN+U single point, 24 runs (spin-polarised): from 14 s (16 atoms, 60 k-points) to 73 s (32 atoms, 30 k-points) on 16 vCPUs, summing to 16 min.", "UppASD, classical Heisenberg Monte Carlo temperature scan with the model's ground state (6 spins and 26 couplings per cell, supercells of some thousands of spins): 91 s on 16 vCPUs (AMD EPYC).", "Together these used 4.7 vCPU-hours."]}}